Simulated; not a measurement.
{"formula": "Pt2Sn5", "space_group": "R-3m", "property": "Bader charges", "method": {"name": "r²SCAN, with Bader's analysis of the density", "program": "our DFT code", "known_error": "In our tests on over 100 crystals, our DFT code's and VASP's mean charges of an element differed by 0.01 e in the median, and by about 0.3 e at most, in perchlorates, where our DFT code's match a calculation with all the electrons."}, "notes": ["Sites are numbered by element in the order of the structure's list, and are given only where an element's atoms differ by 0.05 e or more.", "A Bader charge is not an oxidation state: in a salt it's usually smaller, and in an alloy it also counts how the atoms share the space.", "Our own script averages the atoms' charges, and gives any maximum of the density on a bond between two like atoms of a non-metal or metalloid to those atoms.", "Electrons between the atoms, as in an electride, count as an atom's unless the density has a maximum there.", "The values leave out spin–orbit coupling.", "The remaining notes are on the crystal's structure and ground state.", "r²SCAN puts grey tin, the reference for Sn, about 0.1 eV per atom too far below white tin, the metal (against the real difference in Mehl et al., arXiv:2010.07168). So a metal's formation energy can be about 0.1 eV too high for each Sn atom, as our fit to measured intermetallics also finds, with a wide scatter. That changes its energy above the hull only where elemental Sn is a competing phase."], "values": {"mean_charges_e": {"Pt": -1.23, "Sn": 0.49}, "charges_of_unlike_sites_e": {"Sn1": 0.3, "Sn2": 0.72, "Sn3": 0.36}, "mean_basin_volumes_Å3": {"Pt": 24.6, "Sn": 23.4}}, "structure": {"cell": {"a": 4.574, "c": 27.54}, "sites": [["Pt", "6c", 0, 0, 0.1021], ["Sn", "3a", 0, 0, 0], ["Sn", "6c", 0, 0, 0.202], ["Sn", "6c", 0, 0, 0.3936]], "relaxed_in": "r²SCAN", "starting_structure": "a calculated one from the Alexandria database"}, "ground_state": {"method": "r²SCAN", "program": "our DFT code", "energy_above_hull_meV_per_atom": 67, "magnetic_order": "none"}, "run_times": {"this_property": ["Our DFT code, r²SCAN single point with Bader charges (7 atoms, 578 k-points): 19 s on 4 vCPUs (AMD EPYC)."]}}